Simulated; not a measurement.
{"formula": "BaFe(PO4)(OH)", "space_group": "P2_12_12_1", "property": "refractive index and optical absorption", "method": {"name": "r²SCAN+U by independent particles, moved to HSE06's gap, without excitons, local fields, phonons or spin–orbit coupling", "program": "dft", "known_error": "We have no test on magnets, and in our tests on 54 other crystals with direct gaps over 1.2 eV, it missed the refractive index measured below the gap by 3% on average."}, "notes": ["In a magnet one shift for all transitions is crude, and those within an ion's own shell, which colour many such crystals, are missing.", "The onsets share the error of HSE06's gap. In our tests on 44 magnetic insulators of 3d metals, HSE06 missed the measured gap, mostly an edge of absorption, by 0.7 eV on average, and was usually too wide.", "The remaining notes are on the crystal's structure and ground state.", "In our tests on oxides, the gap in r²SCAN with a U missed measured ones by 0.5 eV on average, and was about as often too wide as too narrow.", "r²SCAN+U can choose the wrong magnetic order, or give one to a crystal that really has none."], "caution": "Some of these results are doubtful; see the notes after them.", "structure": {"cell": {"a": 5.291, "b": 8.756, "c": 9.589}, "sites": [["Ba", "4a", 0.0154, 0.2516, 0.1993], ["Fe", "4a", 0.0234, 0.4629, 0.586], ["H", "4a", 0.0209, 0.2602, 0.858], ["P", "4a", 0.0109, 0.0779, 0.5906], ["O", "4a", -0.0448, 0.6821, 0.5723], ["O", "4a", 0.0494, 0.7462, 0.8721], ["O", "4a", 0.0717, 0.5446, 0.0612], ["O", "4a", 0.1414, 0.479, 0.8065], ["O", "4a", 0.2028, 0.952, 0.1078]], "relaxed_in": "r²SCAN+U (U = 2.5 eV on Fe)", "starting_structure": "a calculated one from the Materials Project"}, "values": {"refractive_index_at_long_wavelengths": 1.75, "electronic_permittivity": 3.07, "refractive_index_at_589_nm": 1.77, "refractive_index_at_589_nm_by_polarisation": {"along a": 1.77, "along b": 1.77, "along c": 1.78}, "birefringence_at_long_wavelengths": 0.007, "birefringence_at_589_nm": 0.008, "abbe_number": 52, "onset_of_direct_absorption_at_1_per_μm_eV": 4.5, "onset_above_band_gap_eV": 0.34, "onset_of_direct_absorption_at_10_per_μm_eV": 6.2, "direct_absorption_at_589_nm_per_μm": 0, "efficiency_of_an_ideal_solar_cell_0.5_μm_thick_by_direct_absorption_percent": 0.0}, "ground_state": {"method": "r²SCAN+U", "program": "dft", "energy_above_hull_meV_per_atom": 7, "magnetic_order": "antiferromagnetic"}, "notes_on_the_results": {"notes": ["Every transition is moved up by 0.67 eV, which makes the least direct gap 4.20 eV, as in HSE06. The band gap in HSE06 is 4.15 eV, and without phonons nothing is absorbed between the two.", "The transition across r²SCAN+U's least direct gap is forbidden or nearly so: its Kane energy 2|p|²/m is under 0.01 eV. No transition at that point up to 3.0 eV higher has a mean Kane energy of 1 eV.", "Direct absorption that is under 1 per μm, but can still matter in a thick piece, begins at the least direct gap of 4.20 eV.", "Some polarisation reaches 1 per μm at 4.44 eV, but from 4.85 to 5.12 eV none does, and only at 5.56 eV do they all. By axis, it is first reached at 5.45 eV along a, 5.17 eV along b and 4.44 eV along c. In between, the strongest absorption falls back to 0.00 per μm, at 4.99 eV.", "Up to 11 eV, the mean ε₂, smoothed by 0.1 eV, has a peak of 3.2 at 9.9 eV.", "A weaker band lies below the main absorption, and the onset at 1 per μm may be either's."]}, "run_times": {"this_property": ["HSE06 single point with band energies (72 atoms, 6 k-points, bands at 7 k-points, spin-polarised): 2.8 min on 32 vCPUs (AMD EPYC).", "r²SCAN+U single point with independent-particle optics (72 atoms, 48 k-points, 526 bands, k·p interpolation between the k-points, spin-polarised): 9.5 min on 16 vCPUs (AMD EPYC).", "r²SCAN+U single point with independent-particle optics (72 atoms, 48 k-points, 1 k-point for the optics, 197 empty bands, spin-polarised): 18 min on 16 vCPUs (AMD EPYC).", "Together these used 8.9 vCPU-hours."]}}